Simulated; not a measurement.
{"formula": "Nb2Ru3Sn2", "space_group": "R3m", "property": "phonon spectrum", "method": {"name": "harmonic phonons by finite displacements in r²SCAN", "program": "The DFT code for the forces and phonopy 4.13 for the interpolation, with our own scripts for the force constants and sums", "known_error": "In our tests of r²SCAN on insulators without moments, the highest optical frequency at Γ, without any longitudinal shift, was typically 1.3% from the measured one (91 crystals) and the entropy at 298 K 1.2% (62), with nine in ten within about 6 and 4%, but one soft polar mode was 30% too low."}, "notes": ["The force constants are from frozen waves at 4 distinct wavevectors, on a superlattice that is at least 8 Å across.", "The LO–TO splitting is from Born charges and ε∞ found by perturbation theory with r²SCAN.", "The optical frequencies at Γ are without the shift of the longitudinal modes.", "On a superlattice under 10 Å across the displacements may be off by 5% or more, since it has few of the long waves on which they rest.", "The sums over the modes are given whether or not the crystal survives to each temperature, and leave out anharmonicity and thermal expansion.", "An instability between the calculated wavevectors could be missed, as could a weak one to a uniform strain.", "The Debye temperature is that of a Debye spectrum with the same mean frequency, and can lie far from the usual one, which rests on the sound waves.", "The dispersion's lines are in the reciprocal axes of the conventional cell, and run from Γ up to the wave that doubles the primitive cell. A point with * is interpolated, which is least sure for the lowest branches, and can make a real mode imaginary. At ζ = 0 the longitudinal modes have their shift for that direction. On a superlattice under 10 Å across, a low mode with * can be off by half or more, as one was in our test of HfVGe.", "Wavevectors q are in the reciprocal axes of the conventional cell.", "The values leave out spin–orbit coupling.", "The remaining notes are on the crystal's structure and ground state.", "In an intermetallic compound, boride, carbide or silicide of a transition metal, the gap in r²SCAN can be too wide as well as too narrow."], "structure": {"cell": {"a": 4.44, "c": 21.544}, "sites": [["Nb", "3a", 0, 0, 0], ["Nb", "3a", 0, 0, 0.4931], ["Ru", "3a", 0, 0, 0.1235], ["Ru", "3a", 0, 0, 0.6191], ["Ru", "3a", 0, 0, 0.8717], ["Sn", "3a", 0, 0, 0.2535], ["Sn", "3a", 0, 0, 0.7425]], "relaxed_in": "r²SCAN", "starting_structure": "a calculated one from the Open Quantum Materials Database"}, "values": {"has_imaginary_modes": false, "highest_frequency_cm-1": 283, "optical_frequencies_at_gamma_cm-1": [117, 117, 152, 152, 154, 176, 178, 178, 189, 189, 198, 212, 212, 212, 227, 233, 233, 236], "highest_longitudinal_frequency_at_gamma_cm-1": 283, "frequencies_at_zone_boundary_cm-1": {"q = (0, 0, 3/2)": [61, 61, 77, 77, 114, 132, 166, 166, 166, 177, 177, 188, 188, 195, 213, 213, 226, 233, 233, 240, 281], "q = (0, 1/2, 1)": [99, 106, 114, 119, 127, 142, 149, 165, 166, 168, 178, 180, 182, 202, 207, 212, 230, 236, 245, 245, 252], "q = (1/2, 0, 1/2)": [100, 102, 106, 116, 128, 142, 151, 165, 168, 169, 177, 182, 195, 206, 208, 211, 216, 236, 244, 247, 254]}, "dispersion_cm-1": {"(ζ, 0, 0)": {"ζ = 0": [0, 0, 0, 117, 120, 152, 154, 154, 176, 178, 183, 189, 198, 202, 212, 212, 224, 227, 233, 236, 278], "ζ = 3/8*": [84, 94, 113, 114, 123, 147, 150, 164, 171, 173, 180, 182, 189, 201, 207, 214, 217, 240, 243, 243, 256], "ζ = 3/4*": [76, 81, 103, 106, 134, 143, 151, 160, 174, 176, 180, 182, 185, 187, 207, 208, 220, 233, 239, 246, 276], "ζ = 9/8*": [60, 61, 91, 95, 104, 143, 163, 163, 172, 176, 180, 186, 189, 196, 210, 211, 218, 228, 235, 252, 277], "ζ = 3/2": [99, 106, 114, 119, 127, 142, 149, 165, 166, 168, 178, 180, 182, 202, 207, 212, 230, 236, 245, 245, 252]}, "(ζ, ζ, 0)": {"ζ = 0": [0, 0, 0, 117, 120, 152, 154, 154, 176, 178, 183, 189, 198, 202, 212, 212, 224, 227, 233, 236, 278], "ζ = 1/6*": [65, 84, 107, 117, 128, 134, 155, 166, 168, 177, 179, 186, 194, 198, 208, 210, 219, 233, 237, 245, 263], "ζ = 1/4*": [85, 108, 113, 117, 130, 147, 161, 164, 167, 172, 180, 185, 191, 200, 207, 215, 216, 238, 240, 243, 249], "ζ = 1/3*": [90, 114, 118, 122, 138, 141, 156, 165, 168, 171, 178, 192, 198, 204, 207, 212, 219, 223, 238, 243, 251], "ζ = 1/2": [99, 106, 114, 119, 127, 142, 149, 165, 166, 168, 178, 180, 182, 202, 207, 212, 230, 236, 245, 245, 252]}, "(0, 0, ζ)": {"ζ = 0": [0, 0, 0, 117, 117, 152, 152, 154, 178, 178, 189, 189, 197, 198, 212, 212, 217, 231, 233, 233, 283], "ζ = 3/8*": [17, 17, 34, 112, 112, 153, 155, 155, 178, 178, 188, 189, 189, 203, 212, 212, 215, 233, 233, 234, 282], "ζ = 3/4*": [34, 34, 66, 101, 101, 151, 160, 160, 178, 178, 178, 188, 188, 200, 213, 213, 219, 233, 233, 238, 282], "ζ = 9/8*": [50, 50, 87, 87, 95, 143, 164, 164, 169, 177, 177, 188, 188, 196, 213, 213, 224, 233, 233, 239, 281], "ζ = 3/2": [61, 61, 77, 77, 114, 132, 166, 166, 166, 177, 177, 188, 188, 195, 213, 213, 226, 233, 233, 240, 281]}}, "density_of_states": {"bin_width_cm-1": 20, "percent_of_modes": [0, 0, 1, 2, 6, 10, 6, 9, 18, 14, 15, 9, 10, 2, 0]}, "mean_frequency_cm-1": 176, "mean_frequency_by_element_cm-1": {"Nb": 180, "Ru": 185, "Sn": 159}, "debye_temperature_of_the_mean_frequency_K": 337, "widest_gap_cm-1": 0, "zero_point_energy_meV_per_atom": 32.7, "vibrational_free_energy_meV_per_atom": {"50 K": 32, "100 K": 30, "200 K": 13, "298 K": -14, "600 K": -141, "1000 K": -368}, "vibrational_entropy_J_per_K_mol_atoms": {"50 K": 2.0, "100 K": 9.0, "200 K": 22.1, "298 K": 31.1, "600 K": 47.9, "1000 K": 60.6}, "isochoric_heat_capacity_J_per_K_mol_atoms": {"50 K": 5.4, "100 K": 15.0, "200 K": 21.7, "298 K": 23.4, "600 K": 24.5, "1000 K": 24.8}, "isochoric_specific_heat_at_298_K_J_per_g_K": 0.225, "mean_on_site_force_constant_N_per_m": {"Nb": 188, "Ru": 216, "Sn": 199}, "rms_displacement_along_one_axis_at_298_K_Å": {"Nb": 0.06, "Ru": 0.057, "Sn": 0.063}, "rms_displacement_along_one_axis_at_0_K_Å": {"Nb": 0.033, "Ru": 0.032, "Sn": 0.032}, "rms_displacement_by_axis_at_298_K_Å": {"Nb": {"c": 0.06, "perpendicular to c": 0.06}, "Ru": {"c": 0.057, "perpendicular to c": 0.057}, "Sn": {"c": 0.064, "perpendicular to c": 0.062}}}, "ground_state": {"method": "r²SCAN", "program": "dft", "energy_above_hull_meV_per_atom": 0, "magnetic_order": "none"}, "notes_on_the_results": {"notes": ["The zone's boundary is listed only where a wave doubles the cell. The softest mode there has 53% of its kinetic energy on Ru, 30% on Sn and 17% on Nb, and moves the atoms mostly perpendicular to c.", "The spectrum has no gap wider than 6 cm⁻¹."]}, "run_times": {"this_property": ["r²SCAN single point (7 atoms, 512 k-points): 19 s on 4 vCPUs (AMD EPYC).", "r²SCAN single point, 49 runs: from 12 s (7 atoms, 512 k-points) to 88 s (14 atoms, 256 k-points) on 16 vCPUs, summing to 24 min.", "r²SCAN DFPT permittivity and Born charges with their ground state (7 atoms, 196 k-points, further k-points of its own for the field's response): 29 s on 16 vCPUs (AMD EPYC).", "phonopy, phonon spectrum and thermal properties from given force constants (7 atoms): 2 s on 4 vCPUs (AMD EPYC).", "phonopy, phonon density of states from given force constants (7 atoms): 2 s on 4 vCPUs (AMD EPYC).", "phonopy, phonon dispersion from given force constants (7 atoms): 3 s on 4 vCPUs (AMD EPYC).", "Together these used 6.6 vCPU-hours."]}}